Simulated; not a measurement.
{"formula": "EuRu4Sb12", "space_group": "Im-3", "property": "Mössbauer parameters", "of": {"nucleus": "151Eu"}, "method": {"name": "r²SCAN", "program": "dft", "known_error": "In our tests its isomer shifts missed 26 measured ones by 1.3 mm/s on average, of a range of 14."}, "notes": ["The parameters are for atoms at rest. Velocities are for the γ ray of 21.54 keV.", "The isomer shift is against EuF₃, from the density at the nucleus by a straight line that is fitted to the measured shifts of 26 sites. It spreads the shifts of Eu(II) about half as widely again as they are measured. For Eu(III) it has held only in oxides and a fluoride. Beside Cl and Br, r²SCAN left that ion partly divalent, and its shift 4 mm/s too low.", "In a metal, Eu that is really trivalent or of intermediate valence can come out too nearly divalent, with a shift that is several mm/s too low.", "The values leave out spin–orbit coupling.", "The remaining notes are on the crystal's structure and ground state.", "r²SCAN puts Eu's filled 4f levels too high, which narrows the gap of a compound of divalent Eu or closes it, and its volume can be 5% too small.", "r²SCAN can choose the wrong magnetic order in a metal."], "caution": "The crystal's structure or ground state is in some doubt; see the notes after the results.", "structure": {"cell": {"a": 9.341}, "sites": [["Eu", "2a", 0, 0, 0], ["Ru", "8c", 0.25, 0.25, 0.25], ["Sb", "24g", 0, 0.1581, 0.3421]], "relaxed_in": "r²SCAN", "starting_structure": "a calculated one from the Materials Project"}, "values": {"sites": {"Eu": {"isomer_shift_mm_per_s": -12.3, "quadrupole_coupling_mm_per_s": 0}}}, "ground_state": {"method": "r²SCAN", "program": "dft", "energy_above_hull_meV_per_atom": 0, "magnetic_order": "ferromagnetic", "kind_of_order_is_decided_in_this_method": false}, "notes_on_the_results": {"notes": ["No hyperfine field is given, since in our tests at Eu and Gd its contact part was 3 to 8 times the whole measured field.", "The remaining notes are on the crystal's structure and ground state.", "The magnetic order is undecided, since the lowest states are too close to rank with confidence."]}, "run_times": {"this_property": ["r²SCAN single point with electric field gradients, 2 runs (17 atoms, spin-polarised): 48 s (6×6×6 k-mesh) and 73 s (8×8×8 k-mesh) on 16 vCPUs (AMD EPYC)."]}}